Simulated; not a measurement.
{"formula": "ScNiZn11", "space_group": "C2/m", "property": "relaxed structure and formation energy", "method": {"name": "r²SCAN", "program": "dft", "known_error": "On alloys and other crystals with few anions or none in our tests, it missed measured formation enthalpies by 0.05 eV per atom and volumes by 1.5% on average. Its competing phases and elements may have used any of our builds. Put on one zero, their energies agreed within 0.13 meV per atom in nine of ten, but about one magnetic run in fifty ended in another state."}, "notes": ["A learned potential took the relaxation's first steps, and DFT finished it. No distortion of lower symmetry was looked for, except any that an order of spins or orbitals brings, so the crystal may be unstable against one.", "The hull is built from a list of measured and predicted phases of these elements, in the same method. Most of those were relaxed by a learned potential and then loosely by DFT, which in a few left the potential's cell as it was.", "In our tests the cohesive energies of 22 transition metals missed by 0.4 eV per atom on average, and a compound carries its elements' errors in proportion.", "The states at the Fermi level are averaged over about 0.1 eV.", "A label such as Zn1 counts that element's sites, in the structure's order.", "The formation energy is relative to hcp Sc (ferromagnetic in r²SCAN, unlike the real metal; the moments lower that metal by about 40 meV per Sc atom), ferromagnetic fcc Ni and hcp Zn.", "Our list of phases has no other structure of this formula, so none was compared."], "values": {"formation_energy_eV_per_atom": -0.207, "energy_above_hull_meV_per_atom": 10, "cohesive_energy_eV_per_atom": 2.12, "band_gap_eV": 0.0, "states_at_fermi_level_per_eV_per_atom": 0.38, "unenhanced_sommerfeld_coefficient_mJ_per_K2_per_mol_of_atoms": 0.89, "density_g_per_cm3": 7.35, "volume_Å3_per_atom": 14.3, "magnetic_order": "none", "dimensions_of_bonding": 3, "is_polar": false, "nearest_neighbours_Å": {"Ni–Zn": 2.48, "Zn–Zn": 2.49, "Sc–Zn": 3.02}, "neighbours": {"Sc": "18 Zn at 3.02 to 3.31 Å and 2 Ni at 3.29 Å", "Ni": "10 Zn (4 at 2.48, 2 at 2.49 and 4 at 2.56 Å) and 2 Sc at 3.29 Å [icosahedron]", "Zn1": "2 Ni at 2.49 Å, 8 Zn (4 at 2.51 and 4 at 2.63 Å) and 2 Sc at 3.29 Å [icosahedron]", "Zn2": "10 Zn at 2.49 to 2.71 Å and 2 Sc at 3.31 Å [icosahedron]", "Zn3": "1 Ni at 2.48 Å, 9 Zn at 2.51 to 2.87 Å and 2 Sc at 3.07 and 3.12 Å [distorted icosahedron]", "Zn4": "1 Ni at 2.56 Å, 12 Zn at 2.63 to 3.17 Å and 1 Sc at 3.02 Å"}, "lowest_mixture_of_other_formulas": [{"formula": "Sc3Zn17", "space_group": "Im-3", "share_of_atoms": 0.513, "formation_energy_eV_per_atom": -0.263, "structure_is_from": "the Materials Project"}, {"formula": "Ni2Zn11", "space_group": "I-43m", "share_of_atoms": 0.462, "formation_energy_eV_per_atom": -0.168, "structure_is_from": "the Materials Project"}, {"formula": "Ni16Zn53", "space_group": "Cmce", "share_of_atoms": 0.025, "formation_energy_eV_per_atom": -0.201, "structure_is_from": "the Materials Project"}], "energy_above_that_mixture_meV_per_atom": 10}, "structure": {"cell": {"a": 4.97, "b": 12.255, "c": 6.589, "beta": 112.15}, "sites": [["Sc", "2a", 0, 0, 0], ["Ni", "2c", 0, 0, 0.5], ["Zn", "2d", 0, 0.5, 0.5], ["Zn", "4e", 0.25, 0.25, 0], ["Zn", "8j", 0.1144, 0.3947, 0.2161], ["Zn", "8j", 0.163, 0.1709, 0.3552]], "relaxed_in": "r²SCAN", "before_relaxation": {"source": "a calculated one from the Alexandria database", "space_group": "C2/m", "cell": {"a": 5.074, "b": 12.431, "c": 6.675, "beta": 112.08}, "sites": [["Sc", "2a", 0, 0, 0], ["Ni", "2c", 0, 0, 0.5], ["Zn", "2d", 0, 0.5, 0.5], ["Zn", "4e", 0.25, 0.25, 0], ["Zn", "8j", 0.1147, 0.395, 0.2152], ["Zn", "8j", 0.1629, 0.1705, 0.3541]]}}, "notes_on_the_results": {"notes": ["The relaxed crystal is itself among the listed phases, one from Alexandria.", "No lower state came from starting with parallel or opposed spins."]}, "run_times": {"relaxation_and_ground_state": ["The learned potential PET-OMat, first guess at the structure, which DFT may not use (13 atoms): 13 s on 4 vCPUs (Intel Xeon).", "r²SCAN single point, 2 runs (13 atoms): 17 s (48 k-points, spin-polarised) and 24 s (192 k-points, light settings) on 4 vCPUs (AMD EPYC).", "r²SCAN single point, 8 runs: from 12 s (13 atoms, 192 k-points, spin-polarised, light settings) to 44 s (26 atoms, 96 k-points, spin-polarised, light settings) on 16 vCPUs (AMD EPYC), summing to 3.0 min.", "r²SCAN relaxation, 2 runs (13 atoms): 18 s (240 k-points, 5 steps) and 24 s (480 k-points, 4 steps) on 16 vCPUs (AMD EPYC).", "r²SCAN single point with band energies (13 atoms, 288 k-points, bands at 368 k-points): 24 s on 16 vCPUs (AMD EPYC).", "Together these used 69 vCPU-minutes."]}}